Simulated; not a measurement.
{"formula": "Ta3S2", "space_group": "I4/mmm", "property": "orbital make-up of the electronic states", "method": {"name": "r²SCAN+rVV10, with Löwdin's projections of the states", "program": "our DFT code", "known_error": "In our tests on 61 crystals, our DFT code and VASP agreed within 0.05 eV on a centre and 1 point on a share nine times in ten, but another choice of orbitals often changes a share by 10 to 60% of itself, and typically moves a centre by 0.1 eV, or by 0.3 for an early metal's d and 0.7 for a metal's p."}, "notes": ["Our DFT code projects the states on free atoms' orbitals, made orthogonal by Löwdin's method, and our own script averages over energy, so counts and shares are approximate.", "A shell's centre is the mean energy of the middle 80% of its filled states, over all its element's atoms, and its marks are the means around their 10% and 90% points. Its count includes its share of the bonds, so a formally empty shell has one too.", "Energies are from the Fermi level, and states are counted down to −17 eV. A shell may have gaps between its marks, so its centre is a mean and needn't be a level. Weight in a distant band can pull a mark far out, and the centre too.", "Densities of states are of both spins, and are converged to about 5%, except beside narrow peaks and in dips. Those at the Fermi level are averaged over about 0.1 eV, so beside a steep edge they take in its tail.", "The rest of the states lies in shells that aren't named, such as most elements' outer s, or in no orbital, as between the atoms. Most metals' empty p shells aren't projected on, so their neighbours' counts and shares take in part of that weight.", "These states are calculated without spin–orbit coupling, which would split Ta 5d."], "structure": {"cell": {"a": 3.309, "c": 15.81}, "sites": [["Ta", "2a", 0, 0, 0], ["Ta", "4e", 0, 0, 0.3977], ["S", "4e", 0, 0, 0.1677]], "relaxed_in": "r²SCAN+rVV10", "starting_structure": "a guess, made by putting other elements into a known structure and scaling its cell"}, "values": {"filled_shells": {"Ta 5d": {"electrons_per_atom": 4.0, "centre_eV": -3.26, "lower_mark_eV": -7.7, "upper_mark_eV": -0.7}, "S 3p": {"electrons_per_atom": 4.4, "centre_eV": -5.68, "lower_mark_eV": -7.7, "upper_mark_eV": -3.1}}, "states_at_the_fermi_level_per_eV_per_atom": 0.36, "mean_states_per_eV_per_atom_in_ranges_from_the_fermi_level": {"−1.5 to 0 eV": 0.37, "−0.3 to 0 eV": 0.44, "0 to 0.3 eV": 0.43, "0 to 1.5 eV": 0.66}, "shares_at_the_fermi_level_percent": {"Ta 5d": 81, "S 3p": 11, "the rest": 9}, "states_at_the_fermi_level_per_eV_per_atom_of_its_element": {"Ta 5d": 0.48, "S 3p": 0.094}}, "ground_state": {"method": "r²SCAN+rVV10", "program": "our DFT code", "energy_above_hull_meV_per_atom": 140, "magnetic_order": "none"}, "notes_on_the_results": {"notes": ["Within 1.5 eV of the Fermi level the density of states, per eV and atom and averaged over about 0.1 eV, is highest (0.84) at +0.80 eV. Within 1.5 eV of the Fermi level it is lowest (0.20) at −1.45 eV.", "The remaining notes are on the crystal's structure and ground state.", "The crystal lies 140 meV per atom above another structure of this formula, a measured one (COD 4344349) in space group Aem2.", "Spin–orbit coupling takes the ground state's density of states at the Fermi level from 0.36 to 0.43 per eV per atom."]}, "run_times": {"this_property": ["Our DFT code, r²SCAN+rVV10 single point with density of states (5 atoms, 11×11×11 k-mesh, 20×20×20 k-mesh for the density of states): 14 s on 16 vCPUs (AMD EPYC)."]}}